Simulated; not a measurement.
{"series": "Guests on sites of Ir at the coherent twin boundary on (1 1 1) in fcc Ir", "what_changes": "the guest", "about": "These values are gathered from the members' own records, and the series may have further members that aren't given here. A pair of members is compared in the methods that have both. The methods disagree on it if two put it in opposite orders, each by more than any stated margin, and it's otherwise too close to tell if one is within that margin. Signs are counted likewise. A percentage is null where the mean size is within the margin. Agreement between methods doesn't show that they're right.", "quantities": [{"quantity": "the segregation energy on the site nearest the fault's middle, in eV", "methods_and_checks": [{"for": ["a vacancy of Ir"], "about": "Each energy is against a site far from the fault, and is negative where the fault binds the guest. r²SCAN relaxed a member in our DFT code, with plane waves and PAW, and any other functional is a single point on that structure, scaled to its own volume but for HSE06 and TASK. These segregation energies haven't been checked against measurements."}, {"for": ["Li on a site of Ir", "Be on a site of Ir", "Mg on a site of Ir", "Al on a site of Ir", "Si on a site of Ir", "P on a site of Ir", "S on a site of Ir", "Ca on a site of Ir", "Sc on a site of Ir", "Ti on a site of Ir", "V on a site of Ir", "Cr on a site of Ir", "Mn on a site of Ir", "Fe on a site of Ir", "Co on a site of Ir", "Cu on a site of Ir", "Zn on a site of Ir", "Ga on a site of Ir", "Ge on a site of Ir", "As on a site of Ir", "Se on a site of Ir", "Y on a site of Ir", "Nb on a site of Ir", "Mo on a site of Ir", "Ru on a site of Ir", "Rh on a site of Ir", "Pd on a site of Ir", "Ag on a site of Ir", "Cd on a site of Ir", "In on a site of Ir", "Sn on a site of Ir", "Sb on a site of Ir", "Te on a site of Ir", "La on a site of Ir", "Hf on a site of Ir", "Ta on a site of Ir", "W on a site of Ir", "Re on a site of Ir", "Os on a site of Ir", "Pt on a site of Ir", "Au on a site of Ir", "Pb on a site of Ir", "Bi on a site of Ir"], "about": "Each energy is against a site far from the fault, and is negative where the fault binds the guest. r²SCAN relaxed a member in our DFT code, with plane waves and PAW, and any other functional is a single point on that structure, scaled to its own volume but for HSE06 and TASK. No segregation energy has been checked directly. The changes that they imply in an intrinsic fault's energy missed their check against four measured alloys of Cu and Ag, with 5 to 10% of solute: all fell, as measured, but the median error was 75% (8 mJ/m²), and the three of Cu fell too far."}], "members": [{"member": "a vacancy of Ir", "r2SCAN": -0.242, "PBEsol": -0.251, "RPBE": -0.224}, {"member": "Li on a site of Ir", "r2SCAN": -0.222, "PBEsol": -0.233, "RPBE": -0.209}, {"member": "Be on a site of Ir", "r2SCAN": -0.173, "PBEsol": -0.183, "RPBE": -0.163}, {"member": "Mg on a site of Ir", "r2SCAN": -0.171, "PBEsol": -0.178, "RPBE": -0.161}, {"member": "Al on a site of Ir", "note": "The two farthest sites differ by 0.027 eV, or 20% of the largest energy near the fault, so the reference is that uncertain.", "r2SCAN": -0.129, "PBEsol": -0.135, "RPBE": -0.122}, {"member": "Si on a site of Ir", "r2SCAN": -0.093, "PBEsol": -0.099, "RPBE": -0.093}, {"member": "P on a site of Ir", "note": "The guest lies 0.42 Å off its site at the reference, and not every direction was tried at each site. ", "r2SCAN": -0.148, "PBEsol": -0.157, "RPBE": -0.154}, {"member": "S on a site of Ir", "note": "The guest lies 0.61 Å off its site at the reference, and not every direction was tried at each site. ", "r2SCAN": -0.204, "PBEsol": -0.19, "RPBE": -0.185}, {"member": "Ca on a site of Ir", "note": "The two farthest sites differ by 0.030 eV, or 17% of the largest energy near the fault, so the reference is that uncertain.", "r2SCAN": -0.156, "PBEsol": -0.154, "RPBE": -0.141}, {"member": "Sc on a site of Ir", "note": "The two farthest sites differ by 0.038 eV, or 21% of the largest energy near the fault, so the reference is that uncertain.", "r2SCAN": -0.124, "PBEsol": -0.131, "RPBE": -0.117}, {"member": "Ti on a site of Ir", "note": "The two farthest sites differ by 0.039 eV, or 23% of the largest energy near the fault, so the reference is that uncertain.", "r2SCAN": -0.114, "PBEsol": -0.126, "RPBE": -0.11}, {"member": "V on a site of Ir", "note": "r²SCAN in VASP gave no result, as its run crashed, or ran out of time or memory. The two farthest sites differ by 0.033 eV, or 24% of the largest energy near the fault, so the reference is that uncertain.", "r2SCAN": -0.122, "PBEsol": -0.128, "RPBE": -0.114}, {"member": "Cr on a site of Ir", "note": "In PBEsol the largest moments at the main sites are 0.7, 0 and 0.63 μB, unlike r²SCAN's, so its energies are of another magnetic state. In RPBE the largest moments at the main sites are 1.55, 1.38 and 1.53 μB, unlike r²SCAN's, so its energies are of another magnetic state.", "r2SCAN": -0.032, "PBEsol": -0.109, "RPBE": -0.062}, {"member": "Mn on a site of Ir", "note": "In PBEsol the largest moments at the main sites are 2.44, 2.52 and 2.47 μB, unlike r²SCAN's, so its energies are of another magnetic state.", "r2SCAN": -0.115, "PBEsol": -0.089, "RPBE": -0.087}, {"member": "Fe on a site of Ir", "r2SCAN": -0.142, "PBEsol": -0.135, "RPBE": -0.128}, {"member": "Co on a site of Ir", "note": "In PBEsol the largest moments at the main sites are 1.15, 1.31 and 1.28 μB, unlike r²SCAN's, so its energies are of another magnetic state.", "r2SCAN": -0.087, "RPBE": -0.111}, {"member": "Cu on a site of Ir", "r2SCAN": -0.182, "PBEsol": -0.186, "RPBE": -0.168}, {"member": "Zn on a site of Ir", "r2SCAN": -0.17, "PBEsol": -0.176, "RPBE": -0.16}, {"member": "Ga on a site of Ir", "r2SCAN": -0.133, "PBEsol": -0.14, "RPBE": -0.128}, {"member": "Ge on a site of Ir", "r2SCAN": -0.106, "PBEsol": -0.112, "RPBE": -0.106}, {"member": "As on a site of Ir", "r2SCAN": -0.155, "PBEsol": -0.167, "RPBE": -0.168}, {"member": "Se on a site of Ir", "note": "Every method takes the structures that r²SCAN prefers. At one or more sites, PBEsol prefers another form or spin, so from its own lowest structures its energies would differ.", "r2SCAN": -0.175, "PBEsol": -0.174, "RPBE": -0.165}, {"member": "Y on a site of Ir", "note": "The two farthest sites differ by 0.037 eV, or 18% of the largest energy near the fault, so the reference is that uncertain.", "r2SCAN": -0.12, "PBEsol": -0.118, "RPBE": -0.108}, {"member": "Nb on a site of Ir", "note": "The two farthest sites differ by 0.040 eV, or 23% of the largest energy near the fault, so the reference is that uncertain.", "r2SCAN": -0.116, "PBEsol": -0.118, "RPBE": -0.107}, {"member": "Mo on a site of Ir", "note": "The two farthest sites differ by 0.032 eV, or 24% of the largest energy near the fault, so the reference is that uncertain.", "r2SCAN": -0.122, "PBEsol": -0.115, "RPBE": -0.106}, {"member": "Ru on a site of Ir", "r2SCAN": -0.042, "PBEsol": -0.042, "RPBE": -0.038}, {"member": "Rh on a site of Ir", "r2SCAN": -0.037, "PBEsol": -0.038, "RPBE": -0.035}, {"member": "Pd on a site of Ir", "r2SCAN": -0.102, "PBEsol": -0.095, "RPBE": -0.09}, {"member": "Ag on a site of Ir", "r2SCAN": -0.17, "PBEsol": -0.162, "RPBE": -0.152}, {"member": "Cd on a site of Ir", "r2SCAN": -0.169, "PBEsol": -0.167, "RPBE": -0.154}, {"member": "In on a site of Ir", "r2SCAN": -0.136, "PBEsol": -0.138, "RPBE": -0.127}, {"member": "Sn on a site of Ir", "r2SCAN": -0.102, "PBEsol": -0.104, "RPBE": -0.098}, {"member": "Sb on a site of Ir", "r2SCAN": -0.078, "PBEsol": -0.081, "RPBE": -0.08}, {"member": "Te on a site of Ir", "r2SCAN": -0.106, "PBEsol": -0.114, "RPBE": -0.122}, {"member": "La on a site of Ir", "note": "The two farthest sites differ by 0.038 eV, or 17% of the largest energy near the fault, so the reference is that uncertain.", "r2SCAN": -0.089, "PBEsol": -0.063, "RPBE": -0.069}, {"member": "Hf on a site of Ir", "note": "The two farthest sites differ by 0.041 eV, or 21% of the largest energy near the fault, so the reference is that uncertain.", "r2SCAN": -0.1, "PBEsol": -0.106, "RPBE": -0.094}, {"member": "Ta on a site of Ir", "note": "The two farthest sites differ by 0.040 eV, or 23% of the largest energy near the fault, so the reference is that uncertain.", "r2SCAN": -0.101, "PBEsol": -0.107, "RPBE": -0.095}, {"member": "W on a site of Ir", "note": "The two farthest sites differ by 0.035 eV, or 25% of the largest energy near the fault, so the reference is that uncertain.", "r2SCAN": -0.11, "PBEsol": -0.106, "RPBE": -0.097}, {"member": "Re on a site of Ir", "note": "The two farthest sites differ by 0.024 eV, or 26% of the largest energy near the fault, so the reference is that uncertain.", "r2SCAN": -0.094, "PBEsol": -0.083, "RPBE": -0.078}, {"member": "Os on a site of Ir", "r2SCAN": -0.04, "PBEsol": -0.034, "RPBE": -0.032}, {"member": "Pt on a site of Ir", "r2SCAN": -0.036, "PBEsol": -0.031, "RPBE": -0.031}, {"member": "Au on a site of Ir", "r2SCAN": -0.116, "PBEsol": -0.105, "RPBE": -0.103}, {"member": "Pb on a site of Ir", "r2SCAN": -0.114, "PBEsol": -0.111, "RPBE": -0.107}, {"member": "Bi on a site of Ir", "r2SCAN": -0.118, "PBEsol": -0.117, "RPBE": -0.12}]}, {"quantity": "the segregation energy on the next site, 2.2 Å from the fault's middle, in eV", "methods_and_checks": [{"for": ["a vacancy of Ir"], "about": "Each energy is against a site far from the fault, and is negative where the fault binds the guest. r²SCAN relaxed a member in our DFT code, with plane waves and PAW, and any other functional is a single point on that structure, scaled to its own volume but for HSE06 and TASK. These segregation energies haven't been checked against measurements."}, {"for": ["Li on a site of Ir", "Be on a site of Ir", "Mg on a site of Ir", "Al on a site of Ir", "Si on a site of Ir", "P on a site of Ir", "S on a site of Ir", "Ca on a site of Ir", "Sc on a site of Ir", "Ti on a site of Ir", "V on a site of Ir", "Cr on a site of Ir", "Mn on a site of Ir", "Fe on a site of Ir", "Co on a site of Ir", "Cu on a site of Ir", "Zn on a site of Ir", "Ga on a site of Ir", "Ge on a site of Ir", "As on a site of Ir", "Se on a site of Ir", "Y on a site of Ir", "Nb on a site of Ir", "Mo on a site of Ir", "Ru on a site of Ir", "Rh on a site of Ir", "Pd on a site of Ir", "Ag on a site of Ir", "Cd on a site of Ir", "In on a site of Ir", "Sn on a site of Ir", "Sb on a site of Ir", "Te on a site of Ir", "La on a site of Ir", "Hf on a site of Ir", "Ta on a site of Ir", "W on a site of Ir", "Re on a site of Ir", "Os on a site of Ir", "Pt on a site of Ir", "Au on a site of Ir", "Pb on a site of Ir", "Bi on a site of Ir"], "about": "Each energy is against a site far from the fault, and is negative where the fault binds the guest. r²SCAN relaxed a member in our DFT code, with plane waves and PAW, and any other functional is a single point on that structure, scaled to its own volume but for HSE06 and TASK. No segregation energy has been checked directly. The changes that they imply in an intrinsic fault's energy missed their check against four measured alloys of Cu and Ag, with 5 to 10% of solute: all fell, as measured, but the median error was 75% (8 mJ/m²), and the three of Cu fell too far."}], "members": [{"member": "a vacancy of Ir", "r2SCAN": -0.146, "PBEsol": -0.122, "RPBE": -0.118}, {"member": "Li on a site of Ir", "r2SCAN": -0.14, "PBEsol": -0.118, "RPBE": -0.112}, {"member": "Be on a site of Ir", "r2SCAN": -0.132, "PBEsol": -0.115, "RPBE": -0.111}, {"member": "Mg on a site of Ir", "r2SCAN": -0.139, "PBEsol": -0.116, "RPBE": -0.11}, {"member": "Al on a site of Ir", "note": "The two farthest sites differ by 0.027 eV, or 20% of the largest energy near the fault, so the reference is that uncertain.", "r2SCAN": -0.133, "PBEsol": -0.114, "RPBE": -0.109}, {"member": "Si on a site of Ir", "r2SCAN": -0.118, "PBEsol": -0.103, "RPBE": -0.099}, {"member": "P on a site of Ir", "note": "The guest lies 0.42 Å off its site at the reference, and not every direction was tried at each site. ", "r2SCAN": -0.137, "PBEsol": -0.135, "RPBE": -0.128}, {"member": "S on a site of Ir", "note": "The guest lies 0.61 Å off its site at the reference, and not every direction was tried at each site. ", "r2SCAN": -0.13, "PBEsol": -0.118, "RPBE": -0.109}, {"member": "Ca on a site of Ir", "note": "The two farthest sites differ by 0.030 eV, or 17% of the largest energy near the fault, so the reference is that uncertain.", "r2SCAN": -0.172, "PBEsol": -0.145, "RPBE": -0.138}, {"member": "Sc on a site of Ir", "note": "The two farthest sites differ by 0.038 eV, or 21% of the largest energy near the fault, so the reference is that uncertain.", "r2SCAN": -0.181, "PBEsol": -0.158, "RPBE": -0.149}, {"member": "Ti on a site of Ir", "note": "The two farthest sites differ by 0.039 eV, or 23% of the largest energy near the fault, so the reference is that uncertain.", "r2SCAN": -0.168, "PBEsol": -0.15, "RPBE": -0.14}, {"member": "V on a site of Ir", "note": "r²SCAN in VASP gave no result, as its run crashed, or ran out of time or memory. The two farthest sites differ by 0.033 eV, or 24% of the largest energy near the fault, so the reference is that uncertain.", "r2SCAN": -0.14, "PBEsol": -0.124, "RPBE": -0.117}, {"member": "Cr on a site of Ir", "note": "In PBEsol the largest moments at the main sites are 0.7, 0 and 0.63 μB, unlike r²SCAN's, so its energies are of another magnetic state. In RPBE the largest moments at the main sites are 1.55, 1.38 and 1.53 μB, unlike r²SCAN's, so its energies are of another magnetic state.", "r2SCAN": -0.098, "PBEsol": -0.092, "RPBE": -0.084}, {"member": "Mn on a site of Ir", "note": "In PBEsol the largest moments at the main sites are 2.44, 2.52 and 2.47 μB, unlike r²SCAN's, so its energies are of another magnetic state.", "r2SCAN": -0.098, "PBEsol": -0.076, "RPBE": -0.075}, {"member": "Fe on a site of Ir", "r2SCAN": -0.111, "PBEsol": -0.074, "RPBE": -0.079}, {"member": "Co on a site of Ir", "note": "In PBEsol the largest moments at the main sites are 1.15, 1.31 and 1.28 μB, unlike r²SCAN's, so its energies are of another magnetic state.", "r2SCAN": -0.076, "PBEsol": -0.044, "RPBE": -0.051}, {"member": "Cu on a site of Ir", "r2SCAN": -0.076, "PBEsol": -0.061, "RPBE": -0.058}, {"member": "Zn on a site of Ir", "r2SCAN": -0.105, "PBEsol": -0.086, "RPBE": -0.082}, {"member": "Ga on a site of Ir", "r2SCAN": -0.109, "PBEsol": -0.092, "RPBE": -0.088}, {"member": "Ge on a site of Ir", "r2SCAN": -0.1, "PBEsol": -0.088, "RPBE": -0.085}, {"member": "As on a site of Ir", "r2SCAN": -0.109, "PBEsol": -0.105, "RPBE": -0.104}, {"member": "Se on a site of Ir", "note": "Every method takes the structures that r²SCAN prefers. At one or more sites, PBEsol prefers another form or spin, so from its own lowest structures its energies would differ.", "r2SCAN": -0.138, "RPBE": -0.116}, {"member": "Y on a site of Ir", "note": "The two farthest sites differ by 0.037 eV, or 18% of the largest energy near the fault, so the reference is that uncertain.", "r2SCAN": -0.205, "PBEsol": -0.175, "RPBE": -0.168}, {"member": "Nb on a site of Ir", "note": "The two farthest sites differ by 0.040 eV, or 23% of the largest energy near the fault, so the reference is that uncertain.", "r2SCAN": -0.174, "PBEsol": -0.156, "RPBE": -0.146}, {"member": "Mo on a site of Ir", "note": "The two farthest sites differ by 0.032 eV, or 24% of the largest energy near the fault, so the reference is that uncertain.", "r2SCAN": -0.133, "PBEsol": -0.119, "RPBE": -0.111}, {"member": "Ru on a site of Ir", "r2SCAN": -0.034, "PBEsol": -0.03, "RPBE": -0.028}, {"member": "Rh on a site of Ir", "r2SCAN": -0.007, "PBEsol": -0.004, "RPBE": -0.004}, {"member": "Pd on a site of Ir", "r2SCAN": -0.006, "PBEsol": -0.002, "RPBE": -0.002}, {"member": "Ag on a site of Ir", "r2SCAN": -0.041, "PBEsol": -0.029, "RPBE": -0.029}, {"member": "Cd on a site of Ir", "r2SCAN": -0.083, "PBEsol": -0.064, "RPBE": -0.064}, {"member": "In on a site of Ir", "r2SCAN": -0.105, "PBEsol": -0.086, "RPBE": -0.084}, {"member": "Sn on a site of Ir", "r2SCAN": -0.111, "PBEsol": -0.095, "RPBE": -0.092}, {"member": "Sb on a site of Ir", "r2SCAN": -0.109, "PBEsol": -0.097, "RPBE": -0.094}, {"member": "Te on a site of Ir", "r2SCAN": -0.117, "PBEsol": -0.113, "RPBE": -0.112}, {"member": "La on a site of Ir", "note": "The two farthest sites differ by 0.038 eV, or 17% of the largest energy near the fault, so the reference is that uncertain.", "r2SCAN": -0.226, "PBEsol": -0.189, "RPBE": -0.189}, {"member": "Hf on a site of Ir", "note": "The two farthest sites differ by 0.041 eV, or 21% of the largest energy near the fault, so the reference is that uncertain.", "r2SCAN": -0.191, "PBEsol": -0.168, "RPBE": -0.159}, {"member": "Ta on a site of Ir", "note": "The two farthest sites differ by 0.040 eV, or 23% of the largest energy near the fault, so the reference is that uncertain.", "r2SCAN": -0.173, "PBEsol": -0.155, "RPBE": -0.146}, {"member": "W on a site of Ir", "note": "The two farthest sites differ by 0.035 eV, or 25% of the largest energy near the fault, so the reference is that uncertain.", "r2SCAN": -0.139, "PBEsol": -0.126, "RPBE": -0.118}, {"member": "Re on a site of Ir", "note": "The two farthest sites differ by 0.024 eV, or 26% of the largest energy near the fault, so the reference is that uncertain.", "r2SCAN": -0.092, "PBEsol": -0.084, "RPBE": -0.078}, {"member": "Os on a site of Ir", "r2SCAN": -0.04, "PBEsol": -0.036, "RPBE": -0.034}, {"member": "Pt on a site of Ir", "r2SCAN": 0.017, "PBEsol": 0.016, "RPBE": 0.015}, {"member": "Au on a site of Ir", "r2SCAN": -0.001, "PBEsol": 0.003, "RPBE": 0.002}, {"member": "Pb on a site of Ir", "r2SCAN": -0.095, "PBEsol": -0.08, "RPBE": -0.079}, {"member": "Bi on a site of Ir", "r2SCAN": -0.111, "PBEsol": -0.098, "RPBE": -0.098}]}]}